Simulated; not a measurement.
{"formula": "PbS", "space_group": "Pm-3m", "property": "plasma frequency and Fermi velocity", "method": {"name": "r²SCAN", "program": "The DFT code and BoltzTraP2 26.3.1", "known_error": "In our tests on 28 metals, its plasma frequencies missed the measured ones by 13% in the median and were mostly too high, most of all in the magnets Fe and FeSn, at 1.7 and 2.6 times the measured."}, "notes": ["BoltzTraP2 interpolated the bands from 385 irreducible k-points. The sums over the Fermi surface are at 300 K, without spin–orbit coupling. The plasma frequency is Drude's, unscreened. All electrons are taken to have one mean free path λ, which isn't calculated. Correlations that make electrons heavier are left out."], "values": {"plasma_frequency_eV": 1.69, "rms_fermi_velocity_1e5_m_per_s": 3.62, "resistivity_times_mean_free_path_1e-16_ohm_m2": 71.9}, "structure": {"cell": {"a": 3.637}, "sites": [["Pb", "1a", 0, 0, 0], ["S", "1b", 0.5, 0.5, 0.5]], "relaxed_in": "r²SCAN", "starting_structure": "a calculated one from the Materials Project"}, "ground_state": {"method": "r²SCAN", "program": "dft", "energy_above_hull_meV_per_atom": 265, "magnetic_order": "none"}, "notes_on_the_results": {"notes": ["On their own k-mesh, these sums have 0.20 states per eV and atom at the Fermi level.", "The remaining notes are on the crystal's structure and ground state.", "The crystal lies 265 meV per atom above another structure of this formula, a measured one (COD 9013402) in space group Fm-3m.", "Spin–orbit coupling takes the ground state's density of states at the Fermi level from 0.18 to 0.35 per eV per atom."]}, "run_times": {"this_property": ["r²SCAN single point with band energies, 5 runs (2 atoms, 11×11×11 k-mesh): from 4 s (bands at 70 k-points) to 12 s (bands at 320 k-points) on 4 vCPUs, summing to 35 s.", "BoltzTraP2, band interpolation and Boltzmann transport, 3 runs (2 atoms, 4 bands): from 9 s (70 irreducible k-points) to 14 s (385 irreducible k-points) on 4 vCPUs (AMD EPYC), summing to 34 s.", "Together these used 4.6 vCPU-minutes."]}}